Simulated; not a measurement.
{"material": "amorphous Al₅₇La₃₄Lu₉ oxynitride with 17% N", "family": "amorphous high-κ oxides", "design": {"base": "Al", "second": "Lu", "second_percent": 9, "third": "La", "third_percent": 34, "fourth": null, "fourth_percent": 0, "nitrogen": 17}, "nominal_atomic_percent": {"Al": 23.92, "La": 14.27, "Lu": 3.78, "N": 9.86, "O": 48.16}, "method": "One cell of this glass, which learned potentials quenched from the melt and DFT then relaxed. One cell's values scatter about the glass's. Springs kept the hot anions from pairing. So fast a quench leaves more disorder than a real glass has, and the composition may really crystallise or unmix. VASP then calculated the cells in r²SCAN+rVV10 at one k-point, without spin. A cell counts as relaxed if no force is over 0.15 eV/Å. A learned potential proposes how the ions follow a strain or a field, and directions in which it slides are pinned. That can leave one cell's modulus a fifth too high. The moduli are Voigt's averages, an upper bound. Neighbours are counted within 1.32 times the cation's usual distance to its three nearest anions, and their means are over the cations. The mean bond length averages each kind of bond's median. The formation energy is from the elements' crystals and molecules, whose runs had their own cutoff and k-meshes, with no correction. The electrons' responses are plain r²SCAN's. The spectrum is of independent electrons on a finer mesh, with the empty bands raised by HSE06's shift. Tauc's line is fitted where α is 30,000 to 200,000 per cm, and no gap is given where it ends well below the cells' lowest transitions. The index is at 633 nm, from ε∞ in a finite field, with that spectrum's dispersion.", "check_against_measurements": {"summary": "Against measurements on dense films and bulk glasses of oxides and oxynitrides, this method's mean error, and its root-mean-square error in a change, were: density 1% low and 5% (45 cases); Young's modulus 18% low and 21% (29 cases); index 1% high and 3% (34 cases); dielectric constant κ 3% low and 37% (76 cases); Tauc gap 13% low and 23% (31 cases, and 1 with no value). Over amorphous materials of all sorts, they were 1% high and 2% for 50 bond lengths, and 1% high and 13% for 53 coordination numbers. No formation energy or thermal conductivity was compared.", "properties": {"density": {"bar": "met", "least_change_taken_as_resolved": "12%"}, "Young's modulus": {"bar": "missed, with an error in a change of 21% (23% among films), against a bar of 11% and 64% for predicting no change", "least_change_taken_as_resolved": "26%"}, "refractive index": {"bar": "missed, with an error in a change of 4.1% among films, against a bar of 3.5% and 19% for predicting no change", "least_change_taken_as_resolved": "7%"}, "dielectric constant κ": {"bar": "missed, with an error in a change of 37% (45% among films), against a bar of 15% and 90% for predicting no change", "least_change_taken_as_resolved": "57%"}, "Tauc gap": {"bar": "missed, with an error in a change of 23%, against a bar of 9% and 39% for predicting no change", "least_change_taken_as_resolved": "26%"}, "mean bond length": {"bar": "missed, with an error in a change of 2.7% among films, against a bar of 2% and 22% for predicting no change", "least_change_taken_as_resolved": "4%"}, "mean coordination number": {"bar": "missed, with an error in a change of 13% (15% among films), against a bar of 10% and 69% for predicting no change", "least_change_taken_as_resolved": "17%"}}}, "known_limit": "In the comparison with measurements, five of nine films with much La or Zr had a calculated κ of 1.6 to 1.8 times the measured one, though two of LaLuO₃ had a third too little. So a rise in κ that comes from adding either may not be real.", "atoms_in_the_cell": {"Al": 24, "La": 14, "Lu": 4, "N": 10, "O": 48}, "density_g_per_cm3": 5.215, "youngs_modulus_gpa": 104.118, "mean_coordination": 5.31, "mean_bond_length_angstrom": 2.157, "formation_energy_ev_per_atom": -3.07, "static_dielectric_constant": 17.28, "refractive_index": 1.972, "tauc_gap_ev": 4.253, "bulk_modulus_gpa": 82.571, "shear_modulus_gpa": 40.361, "electronic_dielectric_constant": 3.771, "hse06_gap_between_levels_at_gamma_ev": 4.049, "failures": [], "structure_from_the_learned_potential": {"cubic_cell_side_angstrom": 11.048, "positions_angstrom": {"Al": [[2.627, 2.501, 3.369], [0.978, 5.784, 10.791], [2.269, 5.46, 2.78], [5.863, 2.04, 3.248], [6.651, 5.945, 10.003], [4.855, 0.375, 9.826], [0.525, 0.608, 1.892], [10.341, 0.616, 4.474], [5.08, 4.36, 1.814], [2.65, 1.989, 0.333], [7.492, 1.312, 5.23], [2.088, 9.957, 10.938], [9.192, 6.754, 5.68], [9.047, 8.203, 8.382], [7.789, 4.113, 2.111], [6.309, 8.833, 9.614], [2.025, 0.574, 9.01], [9.354, 5.732, 10.374], [2.018, 10.695, 4.478], [5.698, 2.254, 0.215], [10.86, 2.73, 9.24], [0.024, 9.465, 6.376], [0.847, 6.858, 5.072], [7.313, 5.375, 4.389]], "La": [[4.356, 3.993, 5.593], [0.196, 8.449, 2.106], [10.85, 3.704, 1.599], [0.587, 5.514, 7.878], [3.97, 6.994, 0.244], [3.18, 8.096, 8.081], [4.595, 10.773, 6.31], [7.603, 9.404, 4.525], [3.735, 3.989, 9.069], [4.702, 10.171, 1.968], [7.327, 3.138, 8.181], [7.494, 7.41, 1.743], [4.015, 7.55, 4.332], [8.121, 0.39, 1.563]], "Lu": [[1.436, 2.069, 6.584], [9.399, 0.224, 8.007], [9.692, 3.627, 5.561], [6.303, 6.524, 7.053]], "N": [[5.58, 7.171, 9.082], [6.634, 2.8, 1.667], [3.221, 0.378, 10.69], [1.61, 6.992, 3.471], [10.859, 4.427, 10.173], [0.501, 10.701, 3.467], [5.407, 4.496, 7.602], [2.355, 6.249, 9.606], [1.786, 1.924, 1.893], [6.189, 0.275, 3.304]], "O": [[10.745, 6.844, 0.402], [8.761, 9.299, 2.356], [8.212, 7.779, 6.803], [6.283, 2.588, 4.911], [1.723, 5.066, 1.17], [10.842, 3.375, 7.487], [3.984, 5.699, 2.382], [5.507, 2.081, 9.474], [2.06, 4.095, 3.866], [6.537, 5.218, 2.72], [8.527, 2.042, 6.483], [5.665, 5.865, 5.076], [0.021, 2.162, 4.903], [7.95, 6.99, 10.647], [0.438, 0.948, 8.202], [5.841, 8.412, 3.166], [9.816, 6.681, 8.795], [10.589, 8.072, 5.371], [1.613, 2.31, 9.918], [0.568, 10.407, 0.642], [5.586, 5.199, 0.192], [8.667, 0.813, 3.968], [7.905, 4.835, 9.456], [10.086, 1.552, 1.612], [8.078, 5.213, 6.083], [9.953, 10.738, 5.924], [4.108, 3.064, 0.481], [5.923, 0.487, 0.271], [4.367, 3.013, 3.103], [4.896, 8.348, 6.367], [6.86, 11.004, 6.176], [1.672, 10.037, 6.103], [3.5, 9.856, 4.09], [8.597, 4.059, 3.69], [1.965, 9.768, 9.191], [3.198, 1.061, 7.759], [2.656, 8.749, 1.016], [8.255, 6.929, 4.152], [8.857, 4.917, 1.04], [9.26, 1.88, 9.379], [2.727, 1.359, 4.779], [5.83, 8.729, 0.327], [2.519, 3.834, 7.083], [5.17, 10.048, 8.814], [2.05, 6.94, 6.365], [7.948, 9.407, 9.121], [10.384, 9.281, 7.978], [10.661, 5.63, 5.588]]}}, "structure_relaxed_by_dft": {"cubic_cell_side_angstrom": 11.017, "positions_angstrom": {"Al": [[2.591, 2.508, 3.373], [0.969, 5.748, 10.746], [2.251, 5.443, 2.755], [5.825, 2.061, 3.279], [6.634, 5.963, 9.982], [4.829, 0.389, 9.773], [0.511, 0.611, 1.87], [10.299, 0.587, 4.446], [5.057, 4.341, 1.819], [2.641, 2.02, 0.336], [7.434, 1.276, 5.175], [2.103, 9.946, 10.928], [9.185, 6.708, 5.696], [9.043, 8.177, 8.403], [7.758, 4.094, 2.091], [6.295, 8.825, 9.6], [2.013, 0.571, 9.011], [9.33, 5.718, 10.309], [2.001, 10.679, 4.454], [5.7, 2.242, 0.212], [10.8, 2.672, 9.193], [0.016, 9.45, 6.38], [0.856, 6.833, 5.045], [7.294, 5.339, 4.39]], "La": [[4.299, 4.017, 5.566], [0.171, 8.426, 2.083], [10.777, 3.721, 1.59], [0.638, 5.453, 7.835], [3.938, 6.973, 0.26], [3.198, 8.083, 8.068], [4.618, 10.764, 6.232], [7.626, 9.341, 4.583], [3.736, 4.003, 9.057], [4.721, 10.149, 1.997], [7.307, 3.162, 8.09], [7.463, 7.355, 1.732], [4.001, 7.527, 4.317], [8.105, 0.365, 1.561]], "Lu": [[1.442, 2.005, 6.592], [9.225, 0.195, 7.946], [9.689, 3.586, 5.514], [6.282, 6.539, 7.039]], "N": [[5.537, 7.166, 9.077], [6.613, 2.762, 1.686], [3.217, 0.403, 10.676], [1.578, 6.978, 3.422], [10.811, 4.394, 10.132], [0.489, 10.653, 3.431], [5.359, 4.508, 7.567], [2.355, 6.23, 9.568], [1.767, 1.924, 1.892], [6.148, 0.298, 3.491]], "O": [[10.711, 6.793, 0.42], [8.723, 9.246, 2.355], [8.206, 7.747, 6.815], [6.276, 2.638, 4.929], [1.731, 5.027, 1.146], [10.808, 3.344, 7.453], [3.971, 5.688, 2.383], [5.515, 2.087, 9.445], [2.039, 4.104, 3.869], [6.513, 5.178, 2.739], [8.507, 2.012, 6.421], [5.651, 5.862, 5.061], [0.052, 2.105, 4.872], [7.951, 7.03, 10.56], [0.401, 0.941, 8.231], [5.845, 8.4, 3.17], [9.851, 6.66, 8.755], [10.573, 8.031, 5.399], [1.623, 2.322, 9.879], [0.567, 10.383, 0.622], [5.615, 5.218, 0.23], [8.642, 0.815, 3.919], [7.862, 4.872, 9.368], [10.045, 1.553, 1.57], [8.07, 5.173, 6.07], [9.866, 10.653, 5.864], [4.12, 3.079, 0.492], [5.917, 0.477, 0.265], [4.334, 3.015, 3.103], [4.926, 8.351, 6.326], [6.911, 10.972, 6.263], [1.635, 10.088, 6.094], [3.478, 9.825, 4.082], [8.627, 4.055, 3.633], [1.989, 9.727, 9.188], [3.217, 1.017, 7.756], [2.708, 8.762, 1.042], [8.25, 6.892, 4.159], [8.774, 4.924, 0.987], [9.161, 1.88, 9.319], [2.736, 1.359, 4.767], [5.833, 8.702, 0.346], [2.511, 3.809, 7.079], [5.147, 10.009, 8.8], [2.106, 6.916, 6.302], [7.925, 9.417, 9.081], [10.351, 9.275, 7.974], [10.656, 5.599, 5.564]]}}, "run_times": ["melt and quench on the learned potential PET-MAD-S 1.6 (with VASP's single points, to correct its pressure), 6 runs (98 to 100 atoms): 7,310 to 9,673 s each on 4 vCPUs (AMD EPYC).", "r²SCAN+rVV10 relaxation in VASP, 6 runs (98 to 100 atoms): 1,185 to 2,424 s each on 16 vCPUs (AMD EPYC, Intel Xeon).", "r²SCAN response to a field in VASP, 4 runs (100 atoms): 2,470 to 4,573 s each on 16 vCPUs (AMD EPYC).", "r²SCAN+rVV10 force constants in VASP, 4 runs (100 atoms): 830 to 1,691 s each on 16 vCPUs (AMD EPYC, Intel Xeon).", "r²SCAN+rVV10 elastic constants in VASP, 6 runs (98 to 100 atoms): 1,178 to 3,973 s each on 16 vCPUs (AMD EPYC, Intel Xeon).", "HSE06 levels in VASP, 4 runs (100 atoms): 282 to 778 s each on 16 vCPUs (AMD EPYC, Intel Xeon).", "r²SCAN optical spectrum in VASP, 4 runs (100 atoms): 1,001 to 2,593 s each on 16 vCPUs (AMD EPYC, Intel Xeon)."]}